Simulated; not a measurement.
{"formula": "Ta3O6N", "space_group": "Cm", "property": "relaxed structure and formation energy", "method": {"name": "r²SCAN", "program": "dft", "known_error": "On oxides and halides in our tests, it missed measured formation enthalpies by 0.07 eV per atom and volumes by 1% on average. Its competing phases and elements may have used any of our builds. Put on one zero, their energies agreed within 0.13 meV per atom in nine of ten, but about one magnetic run in fifty ended in another state."}, "notes": ["The values with spin–orbit coupling rest on a further run, with no atom moved. All the others leave it out.", "The hull is built from a list of measured and predicted phases of these elements, in the same method. Most of those were relaxed by a learned potential and then loosely by DFT, which in a few left the potential's cell as it was.", "In our tests the cohesive energies of 22 transition metals missed by 0.4 eV per atom on average, and a compound carries its elements' errors in proportion.", "A label such as Ta1 counts that element's sites, in the structure's order.", "The formation energy is relative to bcc Ta, O₂ molecules and N₂ molecules.", "Our list of phases has no other structure of this formula, so none was compared.", "The relaxed crystal is itself among the listed phases, one from the Materials Project.", "The gap in r²SCAN is typically 20 to 30% too narrow, by our tests."], "caution": "Some of these results are doubtful; see the notes after them.", "structure": {"cell": {"a": 20.724, "b": 3.855, "c": 11.924, "beta": 120}, "sites": [["Ta", "2a", 0, 0, 0], ["Ta", "2a", 0.0238, 0, 0.7457], ["Ta", "2a", 0.1027, 0, 0.3717], ["Ta", "2a", 0.2098, 0, 0.7411], ["Ta", "2a", 0.6284, 0, 0.0036], ["Ta", "2a", 0.7354, 0, 0.3705], ["Ta", "2a", 0.8113, 0, 0.0002], ["Ta", "2a", 0.8391, 0, 0.7391], ["Ta", "2a", 0.9199, 0, 0.373], ["O", "2a", 0.0184, 0, 0.3846], ["O", "2a", 0.0474, 0, 0.1844], ["O", "2a", 0.1269, 0, 0.7587], ["O", "2a", 0.1661, 0, 0.5629], ["O", "2a", 0.2104, 0, 0.37], ["O", "2a", 0.2946, 0, 0.9596], ["O", "2a", 0.3216, 0, 0.7477], ["O", "2a", 0.4187, 0, 0.3721], ["O", "2a", 0.5175, 0, 0.0019], ["O", "2a", 0.5477, 0, 0.7915], ["O", "2a", 0.6287, 0, 0.3742], ["O", "2a", 0.6715, 0, 0.1816], ["O", "2a", 0.7153, 0, 0.9959], ["O", "2a", 0.7904, 0, 0.559], ["O", "2a", 0.8199, 0, 0.3586], ["O", "2a", 0.8718, 0, 0.1776], ["O", "2a", 0.8957, 0, 0.9591], ["O", "2a", 0.9689, 0, 0.5671], ["N", "2a", 0.0923, 0, 0.969], ["N", "2a", 0.7481, 0, 0.7832], ["N", "2a", 0.9438, 0, 0.7915]], "relaxed_in": "r²SCAN", "before_relaxation": {"source": "a calculated one from the Materials Project", "space_group": "Cm", "cell": {"a": 20.753, "b": 3.86, "c": 11.94, "beta": 120}, "sites": [["Ta", "2a", 0, 0, 0], ["Ta", "2a", 0.0239, 0, 0.7459], ["Ta", "2a", 0.1027, 0, 0.3718], ["Ta", "2a", 0.2098, 0, 0.7413], ["Ta", "2a", 0.6284, 0, 0.0036], ["Ta", "2a", 0.7353, 0, 0.3706], ["Ta", "2a", 0.8114, 0, 0.0003], ["Ta", "2a", 0.8391, 0, 0.7392], ["Ta", "2a", 0.9198, 0, 0.3733], ["O", "2a", 0.0183, 0, 0.3846], ["O", "2a", 0.0474, 0, 0.1845], ["O", "2a", 0.1268, 0, 0.7593], ["O", "2a", 0.1659, 0, 0.5629], ["O", "2a", 0.2102, 0, 0.3701], ["O", "2a", 0.2946, 0, 0.9598], ["O", "2a", 0.3214, 0, 0.7478], ["O", "2a", 0.4187, 0, 0.3724], ["O", "2a", 0.5175, 0, 0.002], ["O", "2a", 0.5477, 0, 0.7918], ["O", "2a", 0.6287, 0, 0.3744], ["O", "2a", 0.6716, 0, 0.1818], ["O", "2a", 0.7153, 0, 0.9959], ["O", "2a", 0.7903, 0, 0.559], ["O", "2a", 0.82, 0, 0.359], ["O", "2a", 0.8718, 0, 0.1779], ["O", "2a", 0.8957, 0, 0.9591], ["O", "2a", 0.969, 0, 0.5673], ["N", "2a", 0.0923, 0, 0.9691], ["N", "2a", 0.748, 0, 0.7834], ["N", "2a", 0.9438, 0, 0.7916]]}}, "values": {"formation_energy_eV_per_atom": -2.808, "energy_above_hull_meV_per_atom": 9, "cohesive_energy_eV_per_atom": 7.38, "band_gap_eV": 2.51, "gap_is_direct": false, "least_direct_gap_eV": 2.87, "density_g_per_cm3": 7.89, "volume_Å3_per_atom": 13.75, "magnetic_order": "none", "formation_energy_with_spin_orbit_eV_per_atom": -2.803, "band_gap_with_spin_orbit_eV": 2.49, "least_direct_gap_with_spin_orbit_eV": 2.85, "dimensions_of_bonding": 3, "is_polar": true, "nearest_neighbours_Å": {"Ta–O": 1.83, "Ta–N": 1.93}, "neighbours": {"Ta1": "4 O (1 at 1.91 and 3 at 1.96 Å) and 2 N at 2.12 and 2.15 Å [TaO₄N₂ octahedron, angles 79 to 102°]", "Ta2": "4 O (1 at 1.85, 2 at 2.00 and 1 at 2.06 Å) and 2 N at 1.99 and 2.31 Å [TaO₄N₂ octahedron, uneven bonds, angles 76 to 104°]", "Ta3": "6 O (5 at 1.83 to 2.00 and 1 at 2.24 Å) [TaO₆ octahedron, uneven bonds, angles 75 to 105°]", "Ta4 and Ta5": "4 O (2 at 1.83 to 1.85 and 2 at 2.23 to 2.30 Å) and 2 N at 2.03 to 2.05 Å [TaO₄N₂ octahedron, uneven bonds, angles 74 to 105°]", "Ta6 and Ta9": "6 O at 1.83 to 2.23 Å [TaO₆ octahedron, uneven bonds, angles 75 to 105°]", "Ta7": "5 O at 1.84 to 2.04 Å and 1 N at 2.24 Å [TaO₅N octahedron, uneven bonds, angles 78 to 103°]", "Ta8": "4 O (1 at 1.86, 2 at 1.97 and 1 at 2.28 Å) and 2 N at 1.93 and 2.20 Å [TaO₄N₂ octahedron, uneven bonds, angles 75 to 104°]", "O1, O2, O4, O8, O12, O13, O14, O15, O16 and O18": "2 Ta at 1.83 to 2.02 Å (169 to 179° apart)", "O3": "2 Ta at 1.83 and 2.06 Å (171° apart)", "O5, O6, O7 and O9": "3 Ta (2 at 1.96 to 1.99 and 1 at 2.24 to 2.30 Å, the nearest two 150 to 159° apart)", "O10, O11 and O17": "3 Ta at 1.96 to 2.28 Å", "N1 and N2": "4 Ta at 2.03 to 2.31 Å", "N3": "3 Ta (1 at 1.93, 1 at 1.99 and 1 at 2.15 Å)"}, "shortest_distances_of_other_pairs_Å": {"Ta–Ta": 3.23}, "lowest_mixture_of_other_formulas": [{"formula": "Ta2O5", "space_group": "C2/c", "share_of_atoms": 0.7, "formation_energy_eV_per_atom": -3.09, "structure_is_by_analogy": true}, {"formula": "TaON", "space_group": "P2_1/c", "share_of_atoms": 0.3, "formation_energy_eV_per_atom": -2.179, "structure_is_from": "the Materials Project"}], "energy_above_that_mixture_meV_per_atom": 9}, "notes_on_the_results": {"notes": ["A learned potential took the relaxation's first steps, and DFT finished it. Its relaxation looked for no distortion of lower symmetry, except any that an order of spins or orbitals brings. A separate calculation of its harmonic phonons, in the same method, gave an imaginary mode. That may mean that the crystal would distort at 0 K. These values are for the structure as given.", "Through its 4 to 6 O and 0 to 2 N, each Ta shares edges with 0 to 4 Ta, and corners with 4 to 6 Ta (Ta–O/N–Ta 140 to 179°).", "No moments survive from a start with parallel spins.", "The band gap is indirect, from a point near k = (0, 0.33, 0) to Γ. The least direct gap lies at Γ. Here k is in the reciprocal axes of the conventional cell."]}, "run_times": {"relaxation_and_ground_state": ["The learned potential PET-MAD, first guess at the structure, which DFT may not use (30 atoms): 12 s on 4 vCPUs (Intel Xeon).", "r²SCAN single point, 3 runs (30 atoms): from 25 s (24 k-points) to 98 s (96 k-points) on 4 vCPUs, summing to 3.2 min.", "r²SCAN relaxation (30 atoms, 24 k-points, 7 steps): 45 s on 4 vCPUs (AMD EPYC 9R14).", "r²SCAN single point with band energies, 2 runs (30 atoms, 24 k-points): 13 s (bands at 13 k-points) and 27 s (bands at 63 k-points) on 16 vCPUs (AMD EPYC).", "r²SCAN+SOC single point with band energies (30 atoms, 24 k-points, bands at 13 k-points): 39 s on 16 vCPUs (AMD EPYC).", "Together these used 38 vCPU-minutes."]}}